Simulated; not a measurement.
{"formula": "Ta2FeCoIr2Zn2", "space_group": "P-4m2", "property": "altermagnetism and spin splitting", "method": {"name": "r²SCAN", "program": "dft", "known_error": "Its classing of a given order agreed with a second analysis for all 137 antiferromagnets in our tests, so it is as sure as the calculated order and structure."}, "notes": ["The values leave out spin–orbit coupling.", "The remaining notes are on the crystal's structure and ground state.", "r²SCAN puts the magnetic metals Cr, Fe and Co too low in energy beside many of their compounds, so one that has been made can seem unstable, most of all where that element is among its competing phases.", "r²SCAN can give a metal moments that are too large, or that the real one lacks, and can choose the wrong order."], "values": {"is_altermagnet": false, "largest_spin_moment_within_a_sphere_μB": 2.18}, "structure": {"cell": {"a": 4.31, "c": 6.087}, "sites": [["Ta", "2g", 0, 0.5, 0.2486], ["Fe", "1a", 0, 0, 0], ["Co", "1c", 0.5, 0.5, 0.5], ["Ir", "1b", 0.5, 0.5, 0], ["Ir", "1d", 0, 0, 0.5], ["Zn", "2g", 0, 0.5, 0.7487]], "relaxed_in": "r²SCAN", "starting_structure": "a calculated one from the Open Quantum Materials Database"}, "ground_state": {"method": "r²SCAN", "program": "dft", "energy_above_hull_meV_per_atom": 44, "magnetic_order": "antiferromagnetic"}, "notes_on_the_results": {"notes": ["In the calculated order, spins are opposed in half of the Co–Fe pairs at 4.31 Å and in all of the Co–Co pairs at 4.31 Å. The real crystal's pattern can be another.", "It isn't an altermagnet, since a translation takes one spin's atoms to the other's, which makes the two spins' bands the same at every k-point. None of the orders that were searched is one."]}}